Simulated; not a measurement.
{"formula": "Ca3GaAl3", "space_group": "C2/m", "property": "electric field gradients and quadrupole couplings", "method": {"name": "r²SCAN", "program": "dft", "known_error": "In our tests on 74 crystals, 83 quadrupole couplings of various elements lay typically 10% from the measured ones, and within 25% four times in five, though small ones can be far off."}, "notes": ["The gradients are for atoms at rest. Vzz is the tensor's principal value of largest size. A coupling is the size of eQVzz/h, for the isotope's tabulated quadrupole moment Q (Stone, IAEA, INDC(NDS)-0833, 2021). A site's number counts its element's sites in the structure's order."], "caution": "Some of these results are doubtful; see the notes after them.", "structure": {"cell": {"a": 11.086, "b": 4.5, "c": 15.151, "beta": 109.87}, "sites": [["Ca", "4i", 0.0338, 0, 0.3837], ["Ca", "4i", 0.1065, 0, 0.9213], ["Ca", "4i", 0.2485, 0, 0.2309], ["Ga", "4i", 0.2583, 0, 0.6082], ["Al", "4i", 0.362, 0, 0.4638], ["Al", "4i", 0.3993, 0, 0.9233], ["Al", "4i", 0.4552, 0, 0.7663]], "relaxed_in": "r²SCAN", "starting_structure": "a calculated one from the Alexandria database"}, "values": {"sites": {"Ca1": {"Vzz_1e21_V_per_m2": 1.18, "asymmetry": 0.07, "isotope": "43Ca", "quadrupole_coupling_size_MHz": 1.16, "highest_NQR_line_MHz": 0.25}, "Ca2": {"Vzz_1e21_V_per_m2": -0.93, "asymmetry": 0.31, "isotope": "43Ca", "quadrupole_coupling_size_MHz": 0.922, "highest_NQR_line_MHz": 0.196}, "Ca3": {"Vzz_1e21_V_per_m2": -1.11, "asymmetry": 0.12, "isotope": "43Ca", "quadrupole_coupling_size_MHz": 1.1, "highest_NQR_line_MHz": 0.234}, "Ga": {"Vzz_1e21_V_per_m2": 2.64, "asymmetry": 0.0, "isotope": "69Ga", "quadrupole_coupling_size_MHz": 10.9, "highest_NQR_line_MHz": 5.46}, "Al1": {"Vzz_1e21_V_per_m2": 1.16, "asymmetry": 0.11, "Vzz_axis": "at 78° to its shortest bond (to Ga)", "isotope": "27Al", "quadrupole_coupling_size_MHz": 4.12, "highest_NQR_line_MHz": 1.23}, "Al2": {"Vzz_1e21_V_per_m2": 1.14, "asymmetry": 0.9, "Vzz_axis": "along b", "isotope": "27Al", "quadrupole_coupling_size_MHz": 4.04, "highest_NQR_line_MHz": 1.09}, "Al3": {"Vzz_1e21_V_per_m2": -0.78, "asymmetry": 0.4, "Vzz_axis": "at 87° to its shortest bond (to Ga)", "isotope": "27Al", "quadrupole_coupling_size_MHz": 2.76, "highest_NQR_line_MHz": 0.804}}}, "ground_state": {"method": "r²SCAN", "program": "dft", "energy_above_hull_meV_per_atom": 56, "magnetic_order": "none"}, "notes_on_the_results": {"notes": ["By Löwdin's projections, Al1's p orbital along the axis of Vzz holds 0.69 electrons, and the two across it 0.76 each on average; Al2's p orbital along the axis of Vzz holds 0.89 electrons, and the two across it 0.87 each on average; Al3's p orbital along the axis of Vzz holds 0.87 electrons, and the two across it 0.83 each on average. These counts move charge from anions to cations, so they compare only between sites with like neighbours, and to about 0.03 electron. In our tests an imbalance of under 0.2 electron followed the gradient poorly.", "At Ca1, Ca2, Ca3 and Ga, a coarser mesh of k-points may change the gradient by up to a quarter, or by 0.04 × 10²¹ V/m² where it is small.", "Where the asymmetry is near 1, Vzz's sign and axis say little."]}, "run_times": {"this_property": ["r²SCAN single point with electric field gradients, 2 runs (14 atoms): 13 s (288 k-points) and 23 s (576 k-points) on 16 vCPUs (Intel Xeon).", "r²SCAN single point (14 atoms, 288 k-points): 10 s on 16 vCPUs (AMD EPYC).", "Together these used 12 vCPU-minutes."]}}